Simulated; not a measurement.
{"formula": "Pd4Pt15Ag", "space_group": "P4/mmm", "property": "plasma frequency and Fermi velocity", "method": {"name": "r²SCAN", "program": "The DFT code and BoltzTraP2 26.3.1", "known_error": "In our tests on 28 metals, its plasma frequencies missed the measured ones by 13% in the median and were mostly too high, most of all in the magnets Fe and FeSn, at 1.7 and 2.6 times the measured."}, "notes": ["BoltzTraP2 interpolated the bands from 17019 irreducible k-points. The sums over the Fermi surface are at 300 K, without spin–orbit coupling. The plasma frequency is Drude's, unscreened. All electrons are taken to have one mean free path λ, which isn't calculated. Correlations that make electrons heavier are left out."], "structure": {"cell": {"a": 3.932, "c": 19.731}, "sites": [["Pd", "2g", 0, 0, 0.202], ["Pd", "2g", 0, 0, 0.4007], ["Pt", "1c", 0.5, 0.5, 0], ["Pt", "2e", 0, 0.5, 0.5], ["Pt", "2h", 0.5, 0.5, 0.2011], ["Pt", "2h", 0.5, 0.5, 0.4007], ["Pt", "4i", 0, 0.5, 0.1017], ["Pt", "4i", 0, 0.5, 0.3012], ["Ag", "1a", 0, 0, 0]], "relaxed_in": "r²SCAN", "starting_structure": "a calculated one from the Alexandria database"}, "values": {"plasma_frequency_eV": 5.8, "rms_fermi_velocity_1e5_m_per_s": 3.58, "resistivity_times_mean_free_path_1e-16_ohm_m2": 6.3, "lowest_plasma_frequency_eV": 5.33, "highest_plasma_frequency_eV": 6.02, "resistivity_times_mean_free_path_along_best_axis_1e-16_ohm_m2": 5.71, "resistivity_times_mean_free_path_along_worst_axis_1e-16_ohm_m2": 7.97}, "ground_state": {"method": "r²SCAN", "program": "dft", "energy_above_hull_meV_per_atom": 11, "magnetic_order": "none"}, "notes_on_the_results": {"notes": ["The plasma frequency is 6.02 eV in the ab plane and 5.33 along c, with a root mean square of 5.80. On their own k-mesh, these sums have 1.53 states per eV and atom at the Fermi level.", "The resistivity times λ is 5.71 × 10⁻¹⁶ Ω m² in the ab plane and 7.97 along c, with a harmonic mean of 6.30."]}, "run_times": {"this_property": ["r²SCAN single point with band energies, 77 runs (20 atoms, 144 k-points): from 19 s (bands at 44 k-points) to 2.4 min (bands at 460 k-points) on 16 vCPUs, summing to 99 min.", "BoltzTraP2, band interpolation and Boltzmann transport, 6 runs (20 atoms, 25 bands): from 4 s (44 irreducible k-points) to 93 s (3,125 irreducible k-points) on 4 vCPUs (AMD EPYC), summing to 2.4 min.", "BoltzTraP2, band interpolation and Boltzmann transport, 2 runs (20 atoms, 25 bands): 6.3 min (8,232 irreducible k-points) and 29 min (17,019 irreducible k-points) on 32 vCPUs.", "Together these used 45 vCPU-hours."]}}